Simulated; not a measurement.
{"film": "amorphous InGaZnO₄", "guest": "Mo", "method": "Plane-wave PAW DFT in our DFT code, at Γ, in fixed periodic cells with one added atom of the guest. Many starts were proposed by a learned potential, and r²SCAN found every structure here, with a cutoff of 330 eV, coarse grids and a held total spin. Energies are single points at those structures, with a free spin and the program's search for lower electronic states, in r²SCAN, r²SCAN+rVV10 and PBEsol at 570 eV, and in HSE06 and DD-PBE0 at 510 eV. (The cutoffs are smooth, and the program's warnings quote their upper ends, 10% higher.) Another method may prefer another site, spin or path than r²SCAN's. DD-PBE0 is PBE0 with 1/ε∞ of exact exchange, here 0.25. A full shell with a wide gap was tested for a magnetic state only in r²SCAN. There is no spin–orbit coupling, and no thermal or zero-point term. A cell's highest filled and lowest empty Kohn–Sham levels are given where they lie at the guest, shifted for its images, which can put them outside the gap.", "cells": "The film is modelled by 6 periodic cells, with no surface, which were chosen from 8 for a low energy and a wide gap. First the learned potential PET-MAD-S 1.6 quenched them from the melt at a median rate of about 60 K/ps, with springs to keep hot anions from pairing. r²SCAN, in an earlier build of our DFT code, then aged each by keeping whichever of over 100 local disturbances lowered it, and r²SCAN+rVV10 relaxed it to zero stress. This record uses 3 of them.", "check_against_measurements": "We found no measured energy of solution or charge level to check these against. Ten ions' bonds in silica, two silicate glasses and As₂Se₃ were a mean of 3.7% from those in X-ray absorption, and mostly too long, which missed our mark of 3%. The measured ions have compensating charges nearby, which these lack, and six are in a glass of another composition.", "known_errors": "Cells scatter by a median 0.14 eV, and in 10 trials another seed's first search moved the stablest energy by a mean of 0.15 eV (each about 6% of a typical one), and at worst by 0.65 eV. In cells four times as large, 9 energies at charge +1 moved by a mean of 0.02 eV (about 1%), 16 at +2 by 0.10 eV (2%), and 10 at higher charges by 0.25 eV (5%), and at worst by 0.53 eV. About a tenth of charged sites have a potential that is centred away from the guest, and can be further off. VASP's r²SCAN, at the same structures, differed from 21 energies of solution by a mean of 0.04 eV (1.5%). A search twice as hard found a site over 0.1 eV lower for 16 of 81 charges, and ended that much higher for 3. Real films have rarer and deeper sites, and other defects, than a few small cells do, and their density may differ.", "film_alone": {"atoms_in_a_cell": {"Ga": 15, "In": 15, "O": 60, "Zn": 15}, "density_g_per_cm3": 6.12, "r²SCAN_permittivity_at_Γ_as_a_median_of_three_cells": {"static": 12.6, "optical": 3.97}, "gap_at_Γ_eV": {"r²SCAN": 1.51, "r²SCAN+rVV10": 1.47, "PBEsol": 0.96, "HSE06": 2.66, "DD-PBE0": 3.38}}, "definitions": "An energy of solution is that of moving one atom from its own crystal (bcc Mo, relaxed in each semilocal method on a dense mesh), or from the vacuum, to the lowest site found in a cell. Any electrons go to or from the middle of that method's gap. A real contact sets another Fermi level, and each eV higher adds the charge × 1 eV, so a negative energy needn't mean that the metal dissolves. A charge is the whole cell's, and needn't be the guest's oxidation state. Its images are corrected by Kumagai and Oba's scheme. Charges from 0 to +5 were tried. A learned potential relaxed over 100 starts in a cell, in its voids and its bonds, and at each charge r²SCAN relaxed the lowest few and some others. The guest replaces no atom, so a slow reaction with the film could end lower. A charge has values only if r²SCAN leaves no loose electron, hole or spin in the film in at least half of the cells, though the film's own bonds may take up or give a pair of electrons. A level under 0 or over the gap lies in a band. Two of the film's atoms count as bonded up to 0.33 Å over their covalent radii's sum, unless both are Si, Ge, B or P and they share two or more N, O or C neighbours. A bond is listed as broken or made only if their distance also changes by over 0.5 Å, and a metal's contacts with metals, Si or Ge aren't listed.", "references'_moments_μB": {"the_free_atom": 6.0}, "charges_with_no_value": {"0": "In r²SCAN an electron lies in the film, away from the guest, in most or all of the cells.", "+1": "In r²SCAN an electron lies in the film, away from the guest, in most or all of the cells.", "+2": "In r²SCAN an electron lies in the film, away from the guest, in most or all of the cells.", "+3": "In r²SCAN an electron lies in the film, away from the guest, in most or all of the cells.", "+4": "In r²SCAN an electron lies in the film, away from the guest, in most or all of the cells.", "+5": "In r²SCAN an electron lies in the film, away from the guest, in most or all of the cells."}, "run_times": ["the guest's starting places, by geometry alone, 3 runs: 7 to 10 s each on 4 vCPUs (Intel Xeon).", "relaxations with a learned potential, and not DFT, 36 runs (106 atoms): 3 to 32 s each on one shared H100.", "relaxations at each charge, in r²SCAN at the searches' cutoff, in our DFT code, 3 runs (106 atoms): 2,664 to 3,279 s each on 16 vCPUs (Intel Xeon, Intel Xeon Platinum 8488C).", "single points in r²SCAN, then r²SCAN+rVV10, then PBEsol, with the search for lower states, in our DFT code, 6 runs (105 to 106 atoms): 70 to 587 s each on 8 vCPUs (AMD EPYC, Intel Xeon).", "single points in HSE06, then DD-PBE0, with the search for lower states, in our DFT code, 3 runs (105 atoms): 19 to 26 s each on one H200.", "relaxations at each charge, in r²SCAN at the searches' cutoff, in our DFT code, 3 runs: 2 s each on 4 vCPUs (AMD EPYC, Intel Xeon).", "single points in HSE06, then DD-PBE0, with the search for lower states, in our DFT code, 3 runs (106 atoms): 30 to 53 s each on one H100.", "relaxations of the film with the guest taken out, in r²SCAN at the searches' cutoff, in our DFT code, 3 runs (105 atoms): 220 to 262 s each on 4 vCPUs (AMD EPYC, Intel Xeon).", "single points in r²SCAN, with the search for lower states, in our DFT code, 3 runs (105 atoms): 55 to 171 s each on 8 vCPUs (AMD EPYC, Intel Xeon).", "the free atom in r²SCAN, in our DFT code (1 atoms): 24 s on 8 vCPUs (AMD EPYC).", "the free atom in r²SCAN+rVV10, in our DFT code (1 atoms): 32 s on 8 vCPUs (AMD EPYC).", "the free atom in PBEsol, in our DFT code (1 atoms): 15 s on 8 vCPUs (AMD EPYC).", "the free atom in HSE06, in our DFT code (1 atoms): 23 s on 8 vCPUs (AMD EPYC).", "the free atom in DD-PBE0, in our DFT code (1 atoms): 31 s on 8 vCPUs (AMD EPYC).", "the guest's own crystal, relaxed in r²SCAN, in our DFT code (1 atoms): 11 s on 8 vCPUs (AMD EPYC).", "the guest's own crystal, relaxed in r²SCAN+rVV10, in our DFT code (1 atoms): 14 s on 8 vCPUs (AMD EPYC).", "the guest's own crystal, relaxed in PBEsol, in our DFT code (1 atoms): 8 s on 8 vCPUs (AMD EPYC)."]}